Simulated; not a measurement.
{"formula": "CdCo4O8", "space_group": "C2/m", "property": "refractive index and optical absorption", "method": {"name": "r²SCAN+U by independent particles, moved to HSE06's gap, without excitons, local fields, phonons or spin–orbit coupling", "program": "dft", "known_error": "We have no test on magnets, and in our tests on 54 other crystals with direct gaps over 1.2 eV, it missed the refractive index measured below the gap by 3% on average."}, "notes": ["In a magnet one shift for all transitions is crude, and those within an ion's own shell, which colour many such crystals, are missing.", "The onsets share the error of HSE06's gap. In our tests on 44 magnetic insulators of 3d metals, HSE06 missed the measured gap, mostly an edge of absorption, by 0.7 eV on average, and was usually too wide.", "Coordinates of k are in the reciprocal axes of the conventional cell.", "The remaining notes are on the crystal's structure and ground state.", "In our tests on oxides, the gap in r²SCAN with a U missed measured ones by 0.5 eV on average, and was about as often too wide as too narrow.", "r²SCAN+U can choose the wrong magnetic order, or give one to a crystal that really has none.", "With a U, an order of the d orbitals can distort a crystal far more than it really does."], "structure": {"cell": {"a": 9.708, "b": 5.611, "c": 6.225, "beta": 120.16}, "sites": [["Cd", "2a", 0, 0, 0], ["Co", "2c", 0, 0, 0.5], ["Co", "2d", 0, 0.5, 0.5], ["Co", "4f", 0.25, 0.25, 0.5], ["O", "4i", 0.2259, 0, 0.6739], ["O", "4i", 0.2718, 0, 0.3164], ["O", "8j", 0.028, 0.2473, 0.3177]], "relaxed_in": "r²SCAN+U (U = 2.3 eV on Co)", "starting_structure": "a calculated one from the Alexandria database"}, "values": {"refractive_index_at_long_wavelengths": 2.47, "electronic_permittivity": 6.09, "refractive_index_at_589_nm": 2.71, "refractive_index_at_589_nm_by_polarisation": {"nearly perpendicular to the ab plane": 2.35, "along b": 2.84, "at 4° from a": 2.91}, "birefringence_at_long_wavelengths": 0.403, "birefringence_at_589_nm": 0.561, "abbe_number": null, "onset_of_direct_absorption_at_1_per_μm_eV": 2.47, "onset_above_band_gap_eV": 0.07, "onset_of_direct_absorption_at_10_per_μm_eV": 2.98, "direct_absorption_at_589_nm_per_μm": 0, "efficiency_of_an_ideal_solar_cell_0.5_μm_thick_by_direct_absorption_percent": 12.7}, "ground_state": {"method": "r²SCAN+U", "program": "dft", "energy_above_hull_meV_per_atom": 63, "magnetic_order": "antiferromagnetic"}, "notes_on_the_results": {"notes": ["Every transition is moved up by 0.97 eV, which makes the least direct gap 2.43 eV, as in HSE06. The band gap in HSE06 is 2.40 eV, and without phonons nothing is absorbed between the two.", "The transition across r²SCAN+U's least direct gap, at the zone-boundary point k = (1, 0, 0), is weak: its Kane energy 2|p|²/m is 0.13 eV, as a mean over polarisations. No transition at that point up to 3.0 eV higher has a mean Kane energy of 1 eV.", "Some polarisation reaches 1 per μm at 2.43 eV, and at 2.87 eV all of them do, a spread of 0.44 eV. The first polarisation lies nearly perpendicular to the bc plane and the last perpendicular to the ab plane, 67° apart.", "Up to 9 eV, the mean ε₂, smoothed by 0.1 eV, has a peak of 8.0 at 5.4 eV.", "The mean index rises by 0.3339 from 656 to 486 nm, for an Abbe number of 5.1, which doesn't count, since the crystal absorbs at or near those wavelengths.", "Sunlight (AM1.5G) offers 7.5 mA/cm² above the band gap of 2.40 eV, of which a film 500 nm thick on a mirror, with no reflection at its front, absorbs 6.6. With only the radiative loss of a perfect absorber with that gap, a film's efficiency would be 12.7%.", "The remaining notes are on the crystal's structure and ground state.", "The crystal's relaxation began in space group R-3m with 13 atoms in the primitive cell, and didn't keep that symmetry."]}, "run_times": {"this_property": ["HSE06 single point with band energies (13 atoms, 48 k-points, bands at 3 k-points, spin-polarised): 1.9 min on 16 vCPUs (Intel Xeon).", "r²SCAN+U single point with independent-particle optics (13 atoms, 288 k-points, 123 bands, k·p interpolation between the k-points, spin-polarised): 2.2 min on 16 vCPUs (Intel Xeon).", "r²SCAN+U single point with independent-particle optics (13 atoms, 288 k-points, 1 k-point for the optics, 37 empty bands, spin-polarised): 3.4 min on 16 vCPUs (Intel Xeon).", "Together these used 2.0 vCPU-hours."]}}